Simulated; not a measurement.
{"formula": "LiAsF6·H2O", "space_group": "Imma", "property": "infrared spectrum", "method": {"name": "r²SCAN, from the harmonic vibrations at Γ and the Born charges", "program": "dft", "known_error": "In our tests of r²SCAN on 200 measured infrared and Raman lines of 41 crystals, half of the frequencies were within 1.6% and nine in ten within 7%, soft ones worst, but no intensity was compared with a measurement."}, "notes": ["By symmetry, the optical modes are 8Ag + 5B1g + 6B2g + 8B3g, seen in Raman spectra alone; 11B1u + 10B2u + 8B3u, seen in infrared spectra alone; and 7Au, seen in neither.", "Only a few kinds of bond are examined in naming a mode's motion, so it may also stretch others.", "The lines are at their harmonic, transverse frequencies. Stability away from Γ wasn't calculated. Intensities are areas, averaged over directions and for a mole of the formula as it's written. A relative one has the largest as 100, and is null where symmetry forbids the line. Brackets give the direction of the field that is absorbed. Only the main shares of the kinetic energy are given.", "Harmonic stretches of bonds to H lie several per cent above the real ones.", "The remaining notes are on the crystal's structure and ground state.", "The gap of a halide in r²SCAN is typically 25 to 35% too narrow, by our tests."], "caution": "Some of these results are doubtful; see the notes after them.", "values": {"infrared_active_lines": 29, "strongest_line_cm-1": 630, "its_intensity_km_per_mol": 660, "total_intensity_km_per_mol": 3525, "highest_polar_longitudinal_frequency_cm-1": 3751, "lines": [{"frequency_cm-1": 46, "symmetry": "B1g", "relative_intensity": null, "raman_active": true, "kinetic_energy": "F 100%", "motion": "turns AsF₆ groups"}, {"frequency_cm-1": 77, "symmetry": "B3g", "relative_intensity": null, "raman_active": true, "kinetic_energy": "F 96%", "motion": "turns AsF₆ groups"}, {"frequency_cm-1": 78, "symmetry": "B2u (∥ b)", "relative_intensity": 0, "raman_active": false, "kinetic_energy": "F 58%, As 39%", "motion": "shifts AsF₆ groups"}, {"frequency_cm-1": 78, "symmetry": "Au", "relative_intensity": null, "raman_active": false, "kinetic_energy": "F 57%, As 42%", "motion": "shifts AsF₆ groups"}, {"frequency_cm-1": 80, "symmetry": "B2g", "relative_intensity": null, "raman_active": true, "kinetic_energy": "F 100%", "motion": "turns AsF₆ groups"}, {"frequency_cm-1": 91, "symmetry": "B1u (∥ c)", "relative_intensity": 1, "raman_active": false, "kinetic_energy": "F 54%, As 39%", "motion": "shifts AsF₆ groups"}, {"frequency_cm-1": 101, "symmetry": "Ag", "relative_intensity": null, "raman_active": true, "kinetic_energy": "F 100%", "motion": "turns AsF₆ groups"}, {"frequency_cm-1": 106, "symmetry": "B1g", "relative_intensity": null, "raman_active": true, "kinetic_energy": "F 100%", "motion": "turns AsF₆ groups"}, {"frequency_cm-1": 120, "symmetry": "B2g", "relative_intensity": null, "raman_active": true, "kinetic_energy": "F 100%", "motion": "turns AsF₆ groups"}, {"frequency_cm-1": 156, "symmetry": "B1u (∥ c)", "relative_intensity": 4, "raman_active": false, "kinetic_energy": "O 63%", "motion": "shifts H₂O groups"}, {"frequency_cm-1": 162, "symmetry": "B3u (∥ a)", "relative_intensity": 7, "raman_active": false, "kinetic_energy": "O 49%, Li 26%", "motion": "shifts H₂O groups"}, {"frequency_cm-1": 180, "symmetry": "B2u (∥ b)", "relative_intensity": 3, "raman_active": false, "kinetic_energy": "O 69%, H 19%", "motion": "shifts H₂O groups"}, {"frequency_cm-1": 192, "symmetry": "B3g", "relative_intensity": null, "raman_active": true, "kinetic_energy": "O 77%, H 18%", "motion": "shifts H₂O groups"}, {"frequency_cm-1": 196, "symmetry": "Ag", "relative_intensity": null, "raman_active": true, "kinetic_energy": "O 88%", "motion": "shifts H₂O groups"}, {"frequency_cm-1": 213, "symmetry": "B2g", "relative_intensity": null, "raman_active": true, "kinetic_energy": "O 90%", "motion": "shifts H₂O groups"}, {"frequency_cm-1": 222, "symmetry": "Au", "relative_intensity": null, "raman_active": false, "kinetic_energy": "F 95%", "motion": "bends AsF₆ groups"}, {"frequency_cm-1": 228, "symmetry": "B3u (∥ a)", "relative_intensity": 3, "raman_active": false, "kinetic_energy": "F 73%, Li 23%", "motion": "bends AsF₆ groups"}, {"frequency_cm-1": 238, "symmetry": "B2u (∥ b)", "relative_intensity": 6, "raman_active": false, "kinetic_energy": "F 77%, Li 18%", "motion": "bends AsF₆ groups"}, {"frequency_cm-1": 245, "symmetry": "Au", "relative_intensity": null, "raman_active": false, "kinetic_energy": "F 63%, Li 35%", "motion": "bends AsF₆ groups"}, {"frequency_cm-1": 245, "symmetry": "B3u (∥ a)", "relative_intensity": 3, "raman_active": false, "kinetic_energy": "F 87%", "motion": "bends AsF₆ groups"}, {"frequency_cm-1": 251, "symmetry": "B1u (∥ c)", "relative_intensity": 0, "raman_active": false, "kinetic_energy": "F 92%", "motion": "bends AsF₆ groups"}, {"frequency_cm-1": 272, "symmetry": "B3u (∥ a)", "relative_intensity": 21, "raman_active": false, "kinetic_energy": "F 45%, Li 43%"}, {"frequency_cm-1": 272, "symmetry": "Au", "relative_intensity": null, "raman_active": false, "kinetic_energy": "F 56%, Li 40%", "motion": "bends AsF₆ groups"}, {"frequency_cm-1": 273, "symmetry": "B2u (∥ b)", "relative_intensity": 22, "raman_active": false, "kinetic_energy": "Li 50%, F 35%"}, {"frequency_cm-1": 289, "symmetry": "B1u (∥ c)", "relative_intensity": 9, "raman_active": false, "kinetic_energy": "Li 70%, F 24%"}, {"frequency_cm-1": 298, "symmetry": "B3u (∥ a)", "relative_intensity": 18, "raman_active": false, "kinetic_energy": "Li 66%, O 28%"}, {"frequency_cm-1": 347, "symmetry": "B3g", "relative_intensity": null, "raman_active": true, "kinetic_energy": "F 100%", "motion": "bends AsF₆ groups"}, {"frequency_cm-1": 353, "symmetry": "B1g", "relative_intensity": null, "raman_active": true, "kinetic_energy": "F 100%", "motion": "bends AsF₆ groups"}, {"frequency_cm-1": 359, "symmetry": "B3g", "relative_intensity": null, "raman_active": true, "kinetic_energy": "F 92%", "motion": "bends AsF₆ groups"}, {"frequency_cm-1": 361, "symmetry": "Ag", "relative_intensity": null, "raman_active": true, "kinetic_energy": "F 100%", "motion": "bends AsF₆ groups"}, {"frequency_cm-1": 363, "symmetry": "B1u (∥ c)", "relative_intensity": 4, "raman_active": false, "kinetic_energy": "F 46%, Li 28%, As 22%", "motion": "bends AsF₆ groups"}, {"frequency_cm-1": 365, "symmetry": "B2u (∥ b)", "relative_intensity": 25, "raman_active": false, "kinetic_energy": "F 53%, As 27%, H 19%", "motion": "bends AsF₆ groups"}, {"frequency_cm-1": 368, "symmetry": "B2g", "relative_intensity": null, "raman_active": true, "kinetic_energy": "F 100%", "motion": "bends AsF₆ groups"}, {"frequency_cm-1": 374, "symmetry": "Ag", "relative_intensity": null, "raman_active": true, "kinetic_energy": "F 100%", "motion": "bends AsF₆ groups"}, {"frequency_cm-1": 400, "symmetry": "B3u (∥ a)", "relative_intensity": 12, "raman_active": false, "kinetic_energy": "F 51%, As 27%, Li 19%", "motion": "bends AsF₆ groups"}, {"frequency_cm-1": 400, "symmetry": "B2u (∥ b)", "relative_intensity": 1, "raman_active": false, "kinetic_energy": "F 61%, As 27%", "motion": "bends AsF₆ groups"}, {"frequency_cm-1": 405, "symmetry": "B1u (∥ c)", "relative_intensity": 29, "raman_active": false, "kinetic_energy": "Li 59%, F 23%"}, {"frequency_cm-1": 409, "symmetry": "Au", "relative_intensity": null, "raman_active": false, "kinetic_energy": "F 56%, As 26%", "motion": "bends AsF₆ groups"}, {"frequency_cm-1": 420, "symmetry": "B1u (∥ c)", "relative_intensity": 2, "raman_active": false, "kinetic_energy": "F 54%, Li 25%, As 21%", "motion": "bends AsF₆ groups"}, {"frequency_cm-1": 449, "symmetry": "B3g", "relative_intensity": null, "raman_active": true, "kinetic_energy": "H 78%", "motion": "turns H₂O groups"}, {"frequency_cm-1": 487, "symmetry": "B2u (∥ b)", "relative_intensity": 29, "raman_active": false, "kinetic_energy": "H 52%, F 21%", "motion": "turns H₂O groups"}, {"frequency_cm-1": 540, "symmetry": "B1g", "relative_intensity": null, "raman_active": true, "kinetic_energy": "F 86%", "motion": "stretches As–F antisymmetrically"}, {"frequency_cm-1": 560, "symmetry": "B2g", "relative_intensity": null, "raman_active": true, "kinetic_energy": "F 77%, H 22%", "motion": "stretches As–F antisymmetrically"}, {"frequency_cm-1": 580, "symmetry": "Ag", "relative_intensity": null, "raman_active": true, "kinetic_energy": "F 100%", "motion": "stretches As–F antisymmetrically"}, {"frequency_cm-1": 585, "symmetry": "B3g", "relative_intensity": null, "raman_active": true, "kinetic_energy": "F 98%", "motion": "stretches As–F antisymmetrically"}, {"frequency_cm-1": 608, "symmetry": "Au", "relative_intensity": null, "raman_active": false, "kinetic_energy": "H 57%, F 33%", "motion": "turns H₂O groups"}, {"frequency_cm-1": 620, "symmetry": "B1g", "relative_intensity": null, "raman_active": true, "kinetic_energy": "H 86%", "motion": "turns H₂O groups"}, {"frequency_cm-1": 630, "symmetry": "B3u (∥ a)", "relative_intensity": 100, "raman_active": false, "kinetic_energy": "H 51%, F 32%"}, {"frequency_cm-1": 676, "symmetry": "B3g", "relative_intensity": null, "raman_active": true, "kinetic_energy": "F 100%", "motion": "stretches As–F symmetrically"}, {"frequency_cm-1": 680, "symmetry": "Ag", "relative_intensity": null, "raman_active": true, "kinetic_energy": "F 100%", "motion": "stretches As–F symmetrically"}, {"frequency_cm-1": 681, "symmetry": "B2u (∥ b)", "relative_intensity": 38, "raman_active": false, "kinetic_energy": "F 68%, As 29%", "motion": "stretches As–F antisymmetrically"}, {"frequency_cm-1": 684, "symmetry": "B2g", "relative_intensity": null, "raman_active": true, "kinetic_energy": "H 69%, F 22%", "motion": "turns H₂O groups"}, {"frequency_cm-1": 687, "symmetry": "B1u (∥ c)", "relative_intensity": 3, "raman_active": false, "kinetic_energy": "F 69%, As 29%", "motion": "stretches As–F antisymmetrically"}, {"frequency_cm-1": 690, "symmetry": "B1u (∥ c)", "relative_intensity": 46, "raman_active": false, "kinetic_energy": "F 71%, As 29%", "motion": "stretches As–F antisymmetrically"}, {"frequency_cm-1": 700, "symmetry": "B2u (∥ b)", "relative_intensity": 2, "raman_active": false, "kinetic_energy": "F 66%, As 31%", "motion": "stretches As–F antisymmetrically"}, {"frequency_cm-1": 708, "symmetry": "B3u (∥ a)", "relative_intensity": 0, "raman_active": false, "kinetic_energy": "F 41%, H 33%, As 18%", "motion": "stretches As–F antisymmetrically"}, {"frequency_cm-1": 722, "symmetry": "Au", "relative_intensity": null, "raman_active": false, "kinetic_energy": "F 41%, H 34%, As 22%", "motion": "stretches As–F antisymmetrically"}, {"frequency_cm-1": 1648, "symmetry": "B1u (∥ c)", "relative_intensity": 22, "raman_active": false, "kinetic_energy": "H 93%", "motion": "bends H₂O groups"}, {"frequency_cm-1": 1650, "symmetry": "Ag", "relative_intensity": null, "raman_active": true, "kinetic_energy": "H 93%", "motion": "bends H₂O groups"}, {"frequency_cm-1": 3672, "symmetry": "B1u (∥ c)", "relative_intensity": 40, "raman_active": false, "kinetic_energy": "H 96%", "motion": "stretches O–H symmetrically"}, {"frequency_cm-1": 3673, "symmetry": "Ag", "relative_intensity": null, "raman_active": true, "kinetic_energy": "H 96%", "motion": "stretches O–H symmetrically"}, {"frequency_cm-1": 3734, "symmetry": "B2u (∥ b)", "relative_intensity": 84, "raman_active": false, "kinetic_energy": "H 93%", "motion": "stretches O–H antisymmetrically"}, {"frequency_cm-1": 3738, "symmetry": "B3g", "relative_intensity": null, "raman_active": true, "kinetic_energy": "H 93%", "motion": "stretches O–H antisymmetrically"}]}, "structure": {"cell": {"a": 7.406, "b": 10.491, "c": 6.129}, "sites": [["Li", "4c", 0.25, 0.25, 0.25], ["H", "8h", 0, 0.1766, 0.5143], ["As", "4a", 0, 0, 0], ["O", "4e", 0, 0.25, 0.4181], ["F", "8h", 0, 0.0293, 0.7221], ["F", "16j", 0.1663, 0.1157, 0.035]], "relaxed_in": "r²SCAN", "starting_structure": "a calculated one from the Materials Project"}, "ground_state": {"method": "r²SCAN", "program": "dft", "energy_above_hull_meV_per_atom": 0, "magnetic_order": "none"}, "notes_on_the_results": {"notes": ["The second strongest line, at 3734 cm⁻¹, is 84% as strong as the strongest, so a small error could make them change places.", "The Born charges, as means over directions and each element's atoms, are 1.14 for Li, 0.49 for H, 3.90 for As, −0.86 for O and −0.86 for F. A line's dipole needn't follow from the mean Born charges, since their principal values run from −1.36 to −0.58 for F."]}, "run_times": {"this_property": ["r²SCAN DFPT Γ-point phonons, permittivity and Born charges with their ground state (22 atoms, 45 k-points, further k-points of its own for the field's response): 41 s on 16 vCPUs (Intel Xeon)."]}}